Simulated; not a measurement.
{"formula": "Y5Fe2Te2", "space_group": "Cmcm", "property": "magnetic moments under pressure", "method": {"name": "r²SCAN+rVV10, from cells of slightly less and more volume with the shape and atoms relaxed, at 0 K", "program": "dft", "known_error": "In our tests of r²SCAN on three strongly magnetic metals, the net moment's fall with pressure was within 12% of the measured one in two of them, but three times too small in YFe₂, and in 29 crystals whose d ln m/d ln V was 1 or more, another meta-GGA found no magnetic order in half, and typically differed by a factor of two in the rest."}, "notes": ["The values leave out spin–orbit coupling.", "The remaining notes are on the crystal's structure and ground state.", "r²SCAN+rVV10 can give a metal moments that are too large, or that the real one lacks, and can choose the wrong order."], "structure": {"cell": {"a": 3.993, "b": 15.124, "c": 15.11}, "sites": [["Y", "4c", 0, 0.1065, 0.25], ["Y", "8f", 0, 0.2447, 0.6259], ["Y", "8f", 0, 0.4644, 0.1199], ["Fe", "4c", 0, 0.3248, 0.25], ["Fe", "4c", 0, 0.9056, 0.25], ["Te", "8f", 0, 0.1178, 0.0386]], "relaxed_in": "r²SCAN+rVV10", "starting_structure": "a measured one from the Crystallography Open Database"}, "values": {"log_moment_slope_with_log_volume": 0.59, "hydrostatic_bulk_modulus_GPa": 62.6}, "ground_state": {"method": "r²SCAN+rVV10", "program": "dft", "energy_above_hull_meV_per_atom": 22, "magnetic_order": "antiferromagnetic"}, "notes_on_the_results": {"notes": ["With 2% less and more volume (steps of 0.02 in ln V), and the shape and atoms relaxed, in the same magnetic order, the pressure changes by +1.31 and −1.19 GPa, which is a bulk modulus of 62.6 GPa. Each 1% of volume changes a by 0.36%, b by 0.31% and c by 0.33%.", "The integral of the spin density's size, which is 0.91 μB per atom, changes by −1.25% when squeezed and by +1.10% when stretched, so d ln m/d ln V is 0.59."]}, "run_times": {"this_property": ["r²SCAN+rVV10 relaxation in a fixed cell, 6 runs (36 atoms, 126 k-points, spin-polarised): from 2.5 min (3 steps) to 4.5 min (4 steps) on 16 vCPUs (AMD EPYC), summing to 21 min."]}}